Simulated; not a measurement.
{"formula": "Cs3Re2OF10", "space_group": "I4/mmm", "property": "electric field gradients and quadrupole couplings", "method": {"name": "r²SCAN", "program": "dft", "known_error": "In our tests on 74 crystals, none a known magnet or with a U, 83 quadrupole couplings lay typically 10% from the measured ones, but small ones can be far off, and in four salts with nearly degenerate d orbitals Fe's Mössbauer splittings were mostly 1.6 to 3 times too large."}, "notes": ["The gradients are for atoms at rest. Vzz is the tensor's principal value of largest size. A coupling is the size of eQVzz/h, for the isotope's tabulated quadrupole moment Q (Stone, IAEA, INDC(NDS)-0833, 2021). A site's number counts its element's sites in the structure's order. The gradients are calculated with harder PAW data than usual, which can change the gradients at elements other than Re by about a tenth.", "Spin–orbit coupling is left out, which can move the gradients at and beside Re. In our tests it moved some heavy elements' by next to nothing, and Bi's in Bi₂Se₃ by over half.", "The remaining notes are on the crystal's structure and ground state.", "The magnetic orders were compared without spin–orbit coupling, which is strong on Re, and can change which is lowest.", "r²SCAN can choose the wrong magnetic order, or give one to a crystal that really has none."], "caution": "The crystal's structure or ground state is in some doubt; see the notes after the results.", "structure": {"cell": {"a": 6.274, "c": 16.851}, "sites": [["Cs", "2a", 0, 0, 0], ["Cs", "4d", 0, 0.5, 0.25], ["Re", "4e", 0, 0, 0.3912], ["O", "2b", 0, 0, 0.5], ["F", "4e", 0, 0, 0.2745], ["F", "16m", 0.2191, 0.2191, 0.3836]], "relaxed_in": "r²SCAN", "starting_structure": "a guess, made by putting other elements into another crystal's structure, and relaxing or resizing it with learned potentials"}, "values": {"sites": {"Cs1": {"Vzz_1e21_V_per_m2": 2.43, "asymmetry": 0.72, "isotope": "133Cs", "quadrupole_coupling_size_MHz": 0.201, "highest_NQR_line_MHz": 0.041}, "Cs2": {"Vzz_1e21_V_per_m2": -2.16, "asymmetry": 0.73, "isotope": "133Cs", "quadrupole_coupling_size_MHz": 0.179, "highest_NQR_line_MHz": 0.036}, "Re": {"Vzz_1e21_V_per_m2": 24.6, "asymmetry": 0.2, "Vzz_axis": "at right angles to c (towards a neighbouring F)", "isotope": "187Re", "quadrupole_coupling_size_MHz": 1153, "highest_NQR_line_MHz": 343}, "O": {"Vzz_1e21_V_per_m2": -4.26, "asymmetry": 0.14, "isotope": "17O", "quadrupole_coupling_size_MHz": 2.64, "highest_NQR_line_MHz": 0.788}, "F1": {"Vzz_1e21_V_per_m2": 8.85, "asymmetry": 0.15}, "F2": {"Vzz_1e21_V_per_m2": 11.6, "asymmetry": 0.13}}}, "ground_state": {"method": "r²SCAN", "program": "dft", "energy_above_hull_meV_per_atom": 3, "magnetic_order": "antiferromagnetic", "kind_of_order_is_decided_in_this_method": false}, "notes_on_the_results": {"notes": ["By Löwdin's projections, Re's d orbitals hold 4.64 electrons, and dxy + dx²−y² − (dxz + dyz)/2 − dz² is +0.33, with z along the axis of Vzz. These counts move charge from anions to cations, so they compare only between sites with like neighbours, and to about 0.03 electron. A positive imbalance makes Vzz more positive, but uneven p orbitals, which aren't counted, often outweigh it.", "The gradients are those of the magnetic state, whose order, uneven filling of the orbitals or slight distortion can give a site a gradient or an asymmetry that the structure's symmetry forbids. Where it makes a site's atoms differ, the largest is given. Vzz runs from +9.9 to +24.6 at Re, from +7.89 to +8.85 at F1 and from +10.1 to +11.6 at F2. An NQR line leaves out the hyperfine field of that order, which would split it.", "The remaining notes are on the crystal's structure and ground state.", "The magnetic order is undecided, since the lowest states are too close to rank with confidence.", "A distortion to a lower symmetry shifts atoms by up to 0.05 Å, which is averaged out in the structure that is given.", "Without a U, the gap in r²SCAN of a compound with moments on an open d shell can be several times too narrow."]}, "run_times": {"this_property": ["r²SCAN single point with electric field gradients (32 atoms, 72 k-points, spin-polarised, 800 eV cutoff): 3.8 min on 16 vCPUs (Intel Xeon).", "r²SCAN single point (32 atoms, 72 k-points, spin-polarised): 88 s on 16 vCPUs (Intel Xeon).", "Together these used 85 vCPU-minutes."]}}